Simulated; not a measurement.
{"formula": "MnIn2O4", "space_group": "Fd-3m", "property": "infrared spectrum", "method": {"name": "r²SCAN+U (U = 1.7 eV on Mn), from the harmonic vibrations at Γ and the Born charges, with those charges from Berry phases, and with the electronic permittivity in HSE06", "program": "dft", "known_error": "In our tests of r²SCAN on 200 measured infrared and Raman lines of 41 crystals, half of the frequencies were within 1.6% and nine in ten within 7%, soft ones worst, but no intensity was compared with a measurement; none of those tests was on a magnet."}, "notes": ["In our tests HSE06's electronic permittivity was 5% below the measured one in MnO, and 7 to 25% below PBEsol+U's in four oxides.", "By symmetry, the optical modes are A1g + Eg + 3T2g, seen in Raman spectra alone; 4T1u, seen in infrared spectra alone; and 2A2u + 2Eu + T1g + 2T2u, seen in neither.", "Only a few kinds of bond are examined in naming a mode's motion, so it may also stretch others.", "The lines are at their harmonic, transverse frequencies. Stability away from Γ wasn't calculated. Intensities are areas, averaged over directions and for a mole of the formula as it's written. A relative one has the largest as 100, and is null where symmetry forbids the line. Only the main shares of the kinetic energy are given.", "The remaining notes are on the crystal's structure and ground state.", "In our tests on oxides of divalent Mn or Ni, the gap in r²SCAN with a U was mostly too narrow, by up to 1.8 eV.", "r²SCAN+U can choose the wrong magnetic order, or give one to a crystal that really has none."], "structure": {"origin_choice": 2, "cell": {"a": 9.049}, "sites": [["Mn", "8a", 0.125, 0.125, 0.125], ["In", "16d", 0.5, 0.5, 0.5], ["O", "32e", 0.2589, 0.2589, 0.2589]], "relaxed_in": "r²SCAN+U (U = 1.7 eV on Mn)", "starting_structure": "a calculated one from the Open Quantum Materials Database"}, "values": {"infrared_active_lines": 4, "strongest_line_cm-1": 359, "its_intensity_km_per_mol": 3293, "total_intensity_km_per_mol": 4167, "highest_polar_longitudinal_frequency_cm-1": 585, "lines": [{"frequency_cm-1": 85, "symmetry": "T2u", "relative_intensity": null, "raman_active": false, "kinetic_energy": "In 92%"}, {"frequency_cm-1": 149, "symmetry": "T1u", "relative_intensity": 0, "raman_active": false, "kinetic_energy": "In 48%, Mn 44%"}, {"frequency_cm-1": 166, "symmetry": "Eu", "relative_intensity": null, "raman_active": false, "kinetic_energy": "In 98%"}, {"frequency_cm-1": 179, "symmetry": "T2g", "relative_intensity": null, "raman_active": true, "kinetic_energy": "Mn 94%"}, {"frequency_cm-1": 258, "symmetry": "T1u", "relative_intensity": 5, "raman_active": false, "kinetic_energy": "In 60%, Mn 38%"}, {"frequency_cm-1": 298, "symmetry": "A2u", "relative_intensity": null, "raman_active": false, "kinetic_energy": "In 98%"}, {"frequency_cm-1": 315, "symmetry": "T1g", "relative_intensity": null, "raman_active": false, "kinetic_energy": "O 100%", "motion": "stretches In–O"}, {"frequency_cm-1": 328, "symmetry": "Eg", "relative_intensity": null, "raman_active": true, "kinetic_energy": "O 100%", "motion": "stretches In–O"}, {"frequency_cm-1": 359, "symmetry": "T1u", "relative_intensity": 100, "raman_active": false, "kinetic_energy": "O 81%, In 19%", "motion": "stretches In–O"}, {"frequency_cm-1": 387, "symmetry": "T2u", "relative_intensity": null, "raman_active": false, "kinetic_energy": "O 92%", "motion": "stretches In–O"}, {"frequency_cm-1": 404, "symmetry": "T2g", "relative_intensity": null, "raman_active": true, "kinetic_energy": "O 94%", "motion": "stretches Mn–O and In–O"}, {"frequency_cm-1": 462, "symmetry": "T1u", "relative_intensity": 21, "raman_active": false, "kinetic_energy": "O 90%", "motion": "stretches In–O and Mn–O"}, {"frequency_cm-1": 471, "symmetry": "Eu", "relative_intensity": null, "raman_active": false, "kinetic_energy": "O 98%", "motion": "stretches In–O"}, {"frequency_cm-1": 515, "symmetry": "T2g", "relative_intensity": null, "raman_active": true, "kinetic_energy": "O 100%", "motion": "stretches In–O"}, {"frequency_cm-1": 566, "symmetry": "A2u", "relative_intensity": null, "raman_active": false, "kinetic_energy": "O 98%", "motion": "stretches In–O and Mn–O"}, {"frequency_cm-1": 589, "symmetry": "A1g", "relative_intensity": null, "raman_active": true, "kinetic_energy": "O 100%", "motion": "stretches Mn–O and In–O"}]}, "ground_state": {"method": "r²SCAN+U", "program": "dft", "energy_above_hull_meV_per_atom": 0, "magnetic_order": "antiferromagnetic"}, "notes_on_the_results": {"notes": ["The Born charges, as means over directions and each element's atoms, are 2.38 for Mn, 3.08 for In and −2.14 for O. A flat surface's strongest phonon polariton, at which the permittivity is −1, lies at 552 cm⁻¹."]}, "run_times": {"this_property": ["r²SCAN+U finite-difference Γ-point phonons with their ground state (14 atoms, 5×5×5 k-mesh, spin-polarised): 2.0 min on 16 vCPUs (Intel Xeon).", "r²SCAN+U single point with Berry-phase polarisation, 2 runs (14 atoms, 5×5×5 k-mesh, spin-polarised): 12 to 24 s each on 4 vCPUs (Intel Xeon).", "r²SCAN+U single point with Berry-phase polarisation, 3 runs (14 atoms, 5×5×5 k-mesh, spin-polarised): 7 to 15 s each on 16 vCPUs, summing to 36 s.", "HSE06 single point (14 atoms, 3×3×3 k-mesh, spin-polarised): 23 s on 16 vCPUs (Intel Xeon).", "HSE06 DFPT permittivity and Born charges with their ground state (14 atoms, 3×3×3 k-mesh, further k-points of its own for the field's response, spin-polarised): 4.8 min on 16 vCPUs (Intel Xeon).", "Together these used 2.1 vCPU-hours."]}}